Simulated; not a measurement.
{"formula": "NpAm2N4", "space_group": "Pbam", "property": "Bader charges", "method": {"name": "r²SCAN, with Bader's analysis of the density", "program": "our DFT code", "known_error": "In our tests on over 100 crystals, our DFT code's and VASP's mean charges of an element differed by 0.01 e in the median, and by about 0.3 e at most, in perchlorates, where our DFT code's match a calculation with all the electrons."}, "notes": ["A Bader charge is not an oxidation state: in a salt it's usually smaller, and in an alloy it also counts how the atoms share the space.", "Our own script averages the atoms' charges, and gives any maximum of the density on a bond between two like atoms of a non-metal or metalloid to those atoms.", "Electrons between the atoms, as in an electride, count as an atom's unless the density has a maximum there.", "The values leave out spin–orbit coupling.", "The remaining notes are on the crystal's structure and ground state.", "Nearly all the compounds of Am from which the hull is built are copies of like elements' compounds, so a missing competing phase is likelier than usual.", "r²SCAN can give a metal moments that are too large, or that the real one lacks, and can choose the wrong order."], "caution": "The crystal's structure or ground state is in some doubt; see the notes after the results.", "structure": {"cell": {"a": 5.874, "b": 9.866, "c": 3.567}, "sites": [["Np", "2a", 0, 0, 0], ["Am", "4h", 0.0625, 0.3227, 0.5], ["N", "4g", 0.1387, 0.8109, 0], ["N", "4h", 0.23, 0.0418, 0.5]], "relaxed_in": "r²SCAN", "starting_structure": "a guess, made by putting other elements into another crystal's structure, with its cell estimated from like compounds, by learned potentials and a fit to DFT's volumes"}, "values": {"mean_charges_e": {"Np": 2.32, "Am": 1.8, "N": -1.48}, "mean_basin_volumes_Å3": {"Np": 15.0, "Am": 17.9, "N": 13.1}}, "ground_state": {"method": "r²SCAN", "program": "our DFT code", "energy_above_hull_meV_per_atom": 0, "magnetic_order": "antiferromagnetic", "kind_of_order_is_decided_in_this_method": false}, "notes_on_the_results": {"notes": ["The remaining notes are on the crystal's structure and ground state.", "A partly filled 5f shell has several states in r²SCAN, and a calculation can end in one that is up to 0.1 eV per atom above the lowest, with another gap and another ranking of the magnetic orders. In our tests, r²SCAN's volumes for metals with moments on uranium, plutonium or americium ran from 6% too small to 15% too large. In our tests against measurement, r²SCAN bound trivalent americium too weakly, by about 0.8 eV for each Am atom, and tetravalent by 0.4. So it can make americium divalent where it really isn't.", "The ground state's moments on neptunium and americium are the spins alone, without the orbital moments that spin–orbit coupling brings. The real moments on neptunium and americium, and their order, may be quite different, and in many such metals they vanish.", "The magnetic order is undecided, since the lowest states are too close to rank with confidence.", "DFT can miss strong correlation in the 5f bands of neptunium and americium, so the real states at the Fermi level may be quite different.", "Spin–orbit coupling takes the ground state's density of states at the Fermi level from 0.26 to 1.16 per eV per atom. So large a change may come from a sharp peak, and is then unreliable."]}, "run_times": {"this_property": ["Our DFT code, r²SCAN single point with Bader charges (28 atoms, 224 k-points, spin-polarised): 6.0 min on 16 vCPUs (Intel Xeon)."]}}